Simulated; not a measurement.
{"formula": "Na2SrGeS4", "space_group": "R3c", "property": "the band gap in the modified Becke–Johnson potential, a semilocal stand-in for a hybrid", "method": {"name": "the mBJ potential, starting from the crystal as relaxed in r²SCAN", "program": "VASP 6.6.1", "run_in": "mBJ", "in_general": "Tran and Blaha's potential (2009) is made for gaps. It is self-consistent on the ground state's structure and magnetic order, without spin–orbit coupling. In our tests against measured gaps, it erred by 0.2 eV without bias for 29 common s–p semiconductors, where r²SCAN was 0.55 too low. mBJ averaged 0.7 too low for wide-gap insulators, 0.4 for empty d shells and 1.3 for copper(I). Open d shells can be far off. VASP gives the potential and its levels, and our own scripts find the band edges.", "caveats": ["The authors of mBJ fitted its two parameters to the measured band gaps of 23 solids, and this crystal may have been among them."]}, "structure": {"cell": {"a": 23.673, "c": 6.948}, "sites": [["Na", "18b", 0.0064, 0.4648, 0], ["Na", "18b", 0.0673, 0.358, 0.8134], ["Sr", "18b", 0.145, 0.0103, 0.2739], ["Ge", "18b", -0.0003, 0.191, 0.7778], ["S", "18b", 0.002, 0.2532, 0.5322], ["S", "18b", 0.0082, 0.1064, 0.6821], ["S", "18b", 0.0741, 0.2534, 0.9915], ["S", "18b", 0.1852, 0.4258, 0.6112]], "relaxed_in": "r²SCAN", "starting_structure": "a measured one from the Crystallography Open Database"}, "values": {"band_gap_in_mBJ_in_eV": 3.92, "excess_of_the_least_direct_gap_over_the_band_gap_in_mBJ_in_eV": 0.04}, "notes_on_the_results": {"notes": ["Band gap in mBJ, by VASP, on the structure that r²SCAN gave: 3.92 eV, indirect, from Γ to a point near k = (1, 0, 0.12). The least direct gap is 3.96 eV, at a point near k = (1, 0, 0.09). Here k is in the reciprocal axes of the conventional cell.", "The potential's strength c, which follows from the cell's mean of |∇ρ|/ρ, is 1.30. Becke and Johnson's own potential has c = 1.", "Band gap in r²SCAN itself, by our DFT code in the ground state: 3.18 eV, direct, at Γ."]}, "run_times": {"this_calculation": ["VASP, mBJ ground state and band-edge search (48 atoms, 8 k-points): 95 min on 16 vCPUs (AMD EPYC)."]}}